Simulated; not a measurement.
{"formula": "CeB4", "space_group": "P4/mbm", "property": "relaxed structure and ground state", "method": {"name": "r²SCAN+D3", "program": "dft", "in_general": "The crystal is relaxed with density functional theory in a plane-wave PAW code, using r²SCAN+D3, with spin. That is r²SCAN, a meta-GGA functional, with the D3(BJ) correction for dispersion forces. DFT starts from a learned potential's guess (PET-MAD or PET-OMat) where that lies near the starting structure, and from the starting structure too where the guess goes far. A few collinear magnetic orders are tried wherever a moment survives, and the relaxation keeps the starting symmetry unless such an order lowers it. All this is at 0 K, for perfectly ordered crystals, without zero-point energy, spin–orbit coupling or a Hubbard U. D3 adds an attraction between pairs of atoms, whose strength goes by their elements and their numbers of neighbours. It is used with Becke–Johnson damping and without its three-body term. D4 has one, but its pair terms differ too, since they depend on charges and have other fitted numbers. In the binding between layers, chains or molecules, that difference outweighed the triples in about half of 38 crystals that we compared. For some elements the pairs' strength can change abruptly with the number of neighbours, which put steps of up to 75 meV per atom in the energies of their measured crystals as we scaled the cells. Such steps turned up with Cr, Mn, Fe, Co, Ni, Ge, Mo, Tc, Ru, Pd, In, Sn, W, Re, Tl and Pb, though seldom with some of them."}, "notes": ["r²SCAN leaves the 4f electron of trivalent Ce at the Fermi level, which can make an insulator a metal. A partly filled 4f shell has several states in r²SCAN, and a calculation can end in one that is up to 0.1 eV per atom above the lowest.", "This is the lowest state found from 12 collinear starts."], "caution": "Some of these results are doubtful; see the notes after them.", "structure": {"cell": {"a": 7.15, "c": 4.059}, "sites": [["Ce", "4g", 0.1864, 0.6864, 0], ["B", "4e", 0, 0, 0.202], ["B", "4h", 0.4117, 0.9117, 0.5], ["B", "8j", 0.0387, 0.1758, 0.5]], "relaxed_in": "r²SCAN+D3", "starting_structure": "a measured one from the Crystallography Open Database", "before_relaxation": {"space_group": "P4/mbm", "cell": {"a": 7.203, "c": 4.101}, "sites": [["Ce", "4g", 0.1855, 0.6855, 0], ["B", "4e", 0, 0, 0.202], ["B", "4h", 0.412, 0.912, 0.5], ["B", "8j", 0.0388, 0.1745, 0.5]]}}, "values": {"volume_Å3_per_atom": 10.38, "density_g_per_cm3": 5.87, "formation_energy_eV_per_atom": -0.672, "band_gap_eV": 0.0, "magnetic_order": "ferromagnetic", "net_spin_moment_μB_per_formula_unit": 0.14, "largest_atomic_spin_moment_μB": 0.12}, "measured": ["Measured at an unlisted temperature: a = 7.203 Å and c = 4.101 Å (Zeitschrift für Naturforschung B 62, 896, 2007; COD 7209492). The relaxed volume is 2.5% smaller. In the measured cell, the relaxed fractional coordinates put every atom within 0.01 Å of its measured place."], "notes_on_the_results": {"notes": ["Relaxed CeB₄: space group P4/mbm, 20 atoms in the primitive cell, 10.38 Å³ per atom, 5.87 g/cm³", "Neighbours: Ce has 18 B at 2.73 to 3.05 Å and 5 Ce (4 at 3.69 and 1 at 3.77 Å). B1 has 5 B (1 at 1.64 and 4 at 1.77 Å) and 4 Ce at 2.73 Å. B2 has 3 B (2 at 1.72 and 1 at 1.79 Å) and 6 Ce (4 at 2.91 and 2 at 3.05 Å). B3 has 5 B (1 at 1.72, 2 at 1.77 and 2 at 1.82 Å) and 4 Ce (2 at 2.77 and 2 at 2.83 Å).", "Formation energy: −0.672 eV per atom, from fcc Ce (space group Fm-3m) and α-rhombohedral B (space group R-3m).", "Magnetism: ferromagnetic, with a net moment of 0.14 μB per formula unit (μ₀M = 0.032 T). The moments within atomic spheres, whose radii are about 0.4 of each atom's shortest bond and so grow with it, are Ce 0.12 μB. DFT often gives a metal weak moments that the real one lacks, so these may not be real.", "Band gap (r²SCAN+D3): none, so it is a metal. The density of states at the Fermi level, averaged over about 0.1 eV, is 0.56 per eV per atom. Its spin polarisation is 17%, in favour of the majority spin."]}, "run_times": {"this_calculation": ["r²SCAN+D3 single point, 4 runs (20 atoms): from 12 s (160 k-points, light settings) to 61 s (160 k-points, spin-polarised, light settings) on 4 vCPUs (AMD EPYC), summing to 2.7 min.", "r²SCAN+D3 single point, 13 runs (spin-polarised): from 25 s (20 atoms, 192 k-points, light settings) to 1.9 min (20 atoms, 160 k-points, light settings) on 16 vCPUs, summing to 11 min.", "r²SCAN+D3 relaxation, 2 runs (20 atoms, 180 k-points, spin-polarised, 6 steps): 48 to 50 s each on 16 vCPUs (AMD EPYC).", "r²SCAN+D3 single point with band energies (20 atoms, 400 k-points, bands at 128 k-points, spin-polarised): 99 s on 16 vCPUs (Intel Xeon).", "s-dftd3, D3 dispersion energies at several volumes (20 atoms): 1 s on 4 vCPUs (AMD EPYC).", "Together these used 3.9 vCPU-hours."]}}